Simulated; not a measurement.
{"formula": "Hf3NiSi3", "space_group": "C2/m", "property": "Bader charges", "method": {"name": "r²SCAN, with Bader's analysis of the density", "program": "our DFT code", "known_error": "In our tests on over 100 crystals, our DFT code's and VASP's mean charges of an element differed by 0.01 e in the median, and by about 0.3 e at most, in perchlorates, where our DFT code's match a calculation with all the electrons."}, "notes": ["Sites are numbered by element in the order of the structure's list, and are given only where an element's atoms differ by 0.05 e or more.", "A Bader charge is not an oxidation state: in a salt it's usually smaller, and in an alloy it also counts how the atoms share the space.", "Our own script averages the atoms' charges, and gives any maximum of the density on a bond between two like atoms of a non-metal or metalloid to those atoms.", "Electrons between the atoms, as in an electride, count as an atom's unless the density has a maximum there.", "The values leave out spin–orbit coupling."], "values": {"mean_charges_e": {"Hf": 1.44, "Ni": -0.93, "Si": -1.13}, "charges_of_unlike_sites_e": {"Hf1": 1.53, "Hf2": 1.38, "Hf3": 1.4, "Si1": -0.6, "Si2": -1.44, "Si3": -1.34}, "mean_basin_volumes_Å3": {"Hf": 14.3, "Ni": 14.0, "Si": 18.1}}, "structure": {"cell": {"a": 9.717, "b": 3.809, "c": 12.788, "beta": 110}, "sites": [["Hf", "4i", 0.0208, 0, 0.3779], ["Hf", "4i", 0.1067, 0, 0.9202], ["Hf", "4i", 0.2474, 0, 0.2267], ["Ni", "4i", 0.2616, 0, 0.6044], ["Si", "4i", 0.3627, 0, 0.4569], ["Si", "4i", 0.3853, 0, 0.9243], ["Si", "4i", 0.4663, 0, 0.7653]], "relaxed_in": "r²SCAN", "starting_structure": "a calculated one from the Alexandria database"}, "ground_state": {"method": "r²SCAN", "program": "our DFT code", "energy_above_hull_meV_per_atom": 0, "magnetic_order": "none"}, "run_times": {"this_property": ["Our DFT code, r²SCAN single point with Bader charges (14 atoms, 432 k-points): 27 s on 16 vCPUs (AMD EPYC)."]}}